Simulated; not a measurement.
{"formula": "Mg3Pd2Au", "space_group": "P4/mmm", "property": "Mössbauer parameters", "of": {"nucleus": "197Au"}, "method": {"name": "r²SCAN", "program": "dft", "known_error": "Those of linear gold(I) were 11 to 38% too small, and those of square-planar gold(III) up to 1.9 mm/s off, most of all where the measured one is near zero."}, "notes": ["Spin–orbit coupling is left out, which can move the gradients at and beside Au. In our tests it moved some heavy elements' by next to nothing, and Bi's in Bi₂Se₃ by over half.", "The line was fitted to shifts from −1.47 to +2.45 mm/s, so one outside that range may be further off."], "values": {"sites": {"Au": {"isomer_shift_mm_per_s": null, "quadrupole_splitting_mm_per_s": -0.12, "Vzz_1e21_V_per_m2": -1.14, "asymmetry": 0, "Vzz_axis": "along c"}}}, "structure": {"cell": {"a": 3.158, "c": 9.809}, "sites": [["Mg", "1a", 0, 0, 0], ["Mg", "2g", 0, 0, 0.3242], ["Pd", "2h", 0.5, 0.5, 0.1627], ["Au", "1d", 0.5, 0.5, 0.5]], "relaxed_in": "r²SCAN", "starting_structure": "a calculated one from the Alexandria database"}, "ground_state": {"method": "r²SCAN", "program": "dft", "energy_above_hull_meV_per_atom": 5, "magnetic_order": "none"}, "notes_on_the_results": {"notes": ["The parameters are for atoms at rest. Velocities are for the γ ray of 77.3 keV. The splitting has the sign of eQVzz, for the ground level's tabulated quadrupole moment Q of +547 mb (Stone, IAEA, INDC(NDS)-0833, 2021).", "At Au the isomer shift comes out as +4.34 mm/s.", "At Au, a coarser mesh of k-points changes the quadrupole splitting by 0.03 mm/s.", "By Löwdin's projections in the DFT code, Au's d orbitals hold 9.83 electrons, and dxy + dx²−y² − (dxz + dyz)/2 − dz² is 0.00, with z along the axis of Vzz. These counts move charge from anions to cations, so they compare only between sites with like neighbours, and to about 0.03 electron. A positive imbalance makes Vzz more positive, but uneven p orbitals, which aren't counted, often outweigh it.", "The isomer shift is against a source in Pt, from the density at the nucleus by a straight line that is fitted to the measured shifts of 12 sites. It misses those by nearly a fifth of their range, so the shift isn't given as a value."]}, "run_times": {"this_property": ["r²SCAN single point with electric field gradients (6 atoms, 3,888 k-points): 75 s on 4 vCPUs (Intel Xeon).", "r²SCAN single point with electric field gradients on a coarser k-mesh as a check (6 atoms, 1,960 k-points): 27 s on 4 vCPUs (Intel Xeon).", "r²SCAN single point (6 atoms, 864 k-points): 12 s on 4 vCPUs (AMD EPYC).", "Together these used 7.6 vCPU-minutes."]}}